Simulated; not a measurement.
{"formula": "LaFeTeO6", "space_group": "P-31c", "property": "magnetocrystalline anisotropy and orbital moments", "method": {"name": "r²SCAN with spin–orbit coupling, in the projected form, by second variation", "program": "dft", "known_error": "On insulators with first-row d³ or high-spin d⁵ ions in our tests, it missed the measured anisotropy by up to 0.35 meV per magnetic atom. On eight of those in the DFT code, second variation missed by up to 0.13 meV, which was half of that crystal's measured value, and gave the wrong sign for one with a tiny anisotropy. r²SCAN has no unique form for spins that can tilt. On 60 random magnets with small cells, in the DFT code but with older PAW data and coarser k-meshes, the spin–orbit part in its multicollinear form, which we trust less, differed from the projected form's by a median of 21%, and had the other sign for 6. In the projected form, second variation came within 10% of self-consistent runs for 56 of the 58 of those that had both."}, "notes": ["These values belong to the calculated collinear order, which may well not be the real one, and another order would have others.", "The anisotropy is for 0 K, and includes the dipolar energy. We haven't tested the orbital moments against measurements.", "The remaining notes are on the crystal's structure and ground state.", "In our tests on oxides, the gap in r²SCAN with a U missed measured ones by 0.5 eV on average, and was about as often too wide as too narrow.", "r²SCAN+U can choose the wrong magnetic order, or give one to a crystal that really has none."], "structure": {"cell": {"a": 5.22, "c": 10.386}, "sites": [["La", "2b", 0, 0, 0], ["Fe", "2c", "1/3", "2/3", 0.25], ["Te", "2d", "2/3", "1/3", 0.25], ["O", "12i", 0.0144, 0.379, 0.645]], "relaxed_in": "r²SCAN+U (U = 2.5 eV on Fe)", "starting_structure": "a calculated one from the Materials Project"}, "values": {"anisotropy_constant_MJ_per_m3": 0.053, "anisotropy_energy_meV_per_magnetic_atom": 0.04, "easy_axis": "[0.11 0 1]", "hard_axis": "[120]", "direction_is_clear_of_the_known_error": false, "orbital_moments_μB": {"spins along [0.11 0 1]": {"Fe": 0.015}, "spins along [1 0 −0.03]": {"Fe": 0.014}}}, "ground_state": {"method": "r²SCAN+U", "program": "dft", "energy_above_hull_meV_per_atom": 0, "magnetic_order": "antiferromagnetic"}, "notes_on_the_results": {"notes": ["In the calculated order, spins are opposed in 2/3 of the Fe–Fe pairs at 5.22 Å and in 1/3 at 6.00 Å. The real crystal's pattern can be another.", "Spin–orbit coupling is added to the collinear state by second variation. In r²SCAN the spin moments within atomic spheres are Fe ±3.95, O ±0.10 μB. This calculation leaves out the U, so its moments and gap differ from the ground state's. Without spin–orbit coupling, and on a rough k-mesh, the gap is about 1.8 eV.", "The easiest direction comes out as [0.11 0 1]. Spins along [1 0 −0.03] cost 0.040 meV per magnetic atom more, and along [120], the hardest, 0.092. The barrier between the first two is K = 0.053 MJ/m³. K is less than semilocal functionals usually miss by in an insulator, so which direction is easier isn't settled. The order has less symmetry than the crystal, and this is for the domain whose spins are reversed by the shortest step along [110] and kept by that along a.", "In meV per magnetic atom, the energy along [1 0 −0.03] less that along [0.11 0 1] is made of +0.050 from spin–orbit coupling in second variation and −0.010 from the dipolar fields between the atoms (without a sample's shape). Half the change in each element's spin–orbit energy is La −0.004, Fe +0.028, Te +0.010, O +0.015. That splits what two elements cause together equally between them, and would add up to the first part if second order were exact.", "Orbital moments are means over a site's atoms, projected on orthogonalised (Löwdin) atomic orbitals, in second variation, and positive where parallel to the atom's spin.", "The dipolar part is summed over the spin density of the run without spin–orbit coupling. It leaves out each atom's field on itself, taking an atom to be all the points that lie nearest to it. With touching spheres as the atoms, it would be −0.005 meV per magnetic atom, in place of −0.010.", "In its projected form, r²SCAN sees the spin density only along the direction that is being tested, so a tilt of the spins away from that direction has no exchange field.", "The finest k-mesh has 192 points, with a smearing of 0.05 eV. The directions are compared by their free energies at that smearing. The PAW data and the cutoff, of 594 eV, are the defaults of the DFT code."]}, "run_times": {"this_property": ["r²SCAN single point (36 atoms, 24 k-points, spin-polarised): 19 s on 8 vCPUs (Intel Xeon).", "NumPy and SciPy, dipolar sum over the spin density: 14 s on 8 vCPUs (Intel Xeon).", "r²SCAN single point with force-theorem magnetic anisotropy, continued from the converged state, 2 runs (36 atoms, 24 k-points, spin-polarised): 75 s and 3.9 min (192-point k-mesh for the non-self-consistent bands) on 8 vCPUs (Intel Xeon).", "Together these used 45 vCPU-minutes."]}}